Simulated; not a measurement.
{"formula": "CaMgAu4Sn2", "space_group": "R-3m", "property": "Mössbauer parameters", "of": {"nucleus": "197Au"}, "method": {"name": "r²SCAN", "program": "dft", "known_error": "Those of linear gold(I) were 11 to 38% too small, and those of square-planar gold(III) up to 1.9 mm/s off, most of all where the measured one is near zero."}, "notes": ["Spin–orbit coupling is left out, which can move the gradients at and beside Au and Sn. In our tests it moved some heavy elements' by next to nothing, and Bi's in Bi₂Se₃ by over half.", "The line was fitted to shifts from −1.47 to +2.45 mm/s, so one outside that range may be further off."], "structure": {"cell": {"a": 4.747, "c": 25.871}, "sites": [["Ca", "3a", 0, 0, 0], ["Mg", "3b", 0, 0, 0.5], ["Au", "6c", 0, 0, 0.1424], ["Au", "6c", 0, 0, 0.3928], ["Sn", "6c", 0, 0, 0.2527]], "relaxed_in": "r²SCAN", "starting_structure": "a calculated one from the Alexandria database"}, "values": {"sites": {"Au1": {"isomer_shift_mm_per_s": null, "quadrupole_splitting_mm_per_s": 0.1, "Vzz_1e21_V_per_m2": 0.95, "asymmetry": 0, "Vzz_axis": "along c (towards a neighbouring Sn)"}, "Au2": {"isomer_shift_mm_per_s": null, "quadrupole_splitting_mm_per_s": 2.42, "Vzz_1e21_V_per_m2": 22.8, "asymmetry": 0, "Vzz_axis": "along c (towards a neighbouring Mg)"}}}, "ground_state": {"method": "r²SCAN", "program": "dft", "energy_above_hull_meV_per_atom": 57, "magnetic_order": "none"}, "notes_on_the_results": {"notes": ["The parameters are for atoms at rest. Velocities are for the γ ray of 77.3 keV. The splitting has the sign of eQVzz, for the ground level's tabulated quadrupole moment Q of +547 mb (Stone, IAEA, INDC(NDS)-0833, 2021). A site's number counts its element's sites in the structure's order.", "At Au1 the isomer shift comes out as +2.65 mm/s.", "At Au2 the isomer shift comes out as +5.26 mm/s.", "By Löwdin's projections in the DFT code, Au1's d orbitals hold 9.76 electrons, and dxy + dx²−y² − (dxz + dyz)/2 − dz² is +0.03, with z along the axis of Vzz; Au2's d orbitals hold 9.70 electrons, and dxy + dx²−y² − (dxz + dyz)/2 − dz² is −0.05, with z along the axis of Vzz. These counts move charge from anions to cations, so they compare only between sites with like neighbours, and to about 0.03 electron. A positive imbalance makes Vzz more positive, but uneven p orbitals, which aren't counted, often outweigh it.", "The isomer shift is against a source in Pt, from the density at the nucleus by a straight line that is fitted to the measured shifts of 12 sites. It misses those by nearly a fifth of their range, so the shift isn't given as a value."]}, "run_times": {"this_property": ["r²SCAN single point with electric field gradients (8 atoms, 2,916 k-points): 2.3 min on 4 vCPUs (Intel Xeon).", "r²SCAN single point with electric field gradients on a coarser k-mesh as a check (8 atoms, 1,323 k-points): 17 s on 4 vCPUs (AMD EPYC).", "r²SCAN single point (8 atoms, 578 k-points): 27 s on 4 vCPUs (AMD EPYC).", "Together these used 12 vCPU-minutes."]}}